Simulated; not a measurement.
{"formula": "HfTi2Rh5", "space_group": "Pbam", "property": "Bader charges", "method": {"name": "r²SCAN, with Bader's analysis of the density", "program": "our DFT code", "known_error": "In our tests on over 100 crystals, our DFT code's and VASP's mean charges of an element differed by 0.01 e in the median, and by about 0.3 e at most, in perchlorates, where our DFT code's match a calculation with all the electrons."}, "notes": ["Sites are numbered by element in the order of the structure's list, and are given only where an element's atoms differ by 0.05 e or more.", "A Bader charge is not an oxidation state: in a salt it's usually smaller, and in an alloy it also counts how the atoms share the space.", "Our own script averages the atoms' charges, and gives any maximum of the density on a bond between two like atoms of a non-metal or metalloid to those atoms.", "Electrons between the atoms, as in an electride, count as an atom's unless the density has a maximum there.", "The values leave out spin–orbit coupling."], "structure": {"cell": {"a": 5.46, "b": 10.633, "c": 4.144}, "sites": [["Hf", "2a", 0, 0, 0], ["Ti", "4h", 0.1582, 0.3535, 0.5], ["Rh", "2c", 0, 0.5, 0], ["Rh", "4g", 0.1007, 0.7588, 0], ["Rh", "4h", 0.1975, 0.1121, 0.5]], "relaxed_in": "r²SCAN", "starting_structure": "a calculated one from the Alexandria database"}, "values": {"mean_charges_e": {"Hf": 1.67, "Ti": 1.52, "Rh": -0.94}, "charges_of_unlike_sites_e": {"Rh1": -0.93, "Rh2": -0.83, "Rh3": -1.05}, "mean_basin_volumes_Å3": {"Hf": 11.9, "Ti": 9.4, "Rh": 17.9}}, "ground_state": {"method": "r²SCAN", "program": "our DFT code", "energy_above_hull_meV_per_atom": 70, "magnetic_order": "none"}, "run_times": {"this_property": ["Our DFT code, r²SCAN single point with Bader charges (16 atoms, 378 k-points): 27 s on 16 vCPUs (Intel Xeon)."]}}